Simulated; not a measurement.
{"formula": "CaPdGa2", "space_group": "Cmcm", "property": "orbital make-up of the electronic states", "method": {"name": "r²SCAN, with Löwdin's projections of the states", "program": "our DFT code", "known_error": "In our tests on 61 crystals, our DFT code and VASP agreed within 0.05 eV on a centre and 1 point on a share nine times in ten, but another choice of orbitals often changes a share by 10 to 60% of itself, and typically moves a centre by 0.1 eV, or by 0.3 for an early metal's d and 0.7 for a metal's p."}, "notes": ["Our DFT code projects the states on free atoms' orbitals, made orthogonal by Löwdin's method, and our own script averages over energy, so counts and shares are approximate.", "A shell's centre is the mean energy of the middle 80% of its filled states, over all its element's atoms, and its marks are the means around their 10% and 90% points. Its count includes its share of the bonds, so a formally empty shell has one too.", "Energies are from the Fermi level, and states are counted down to −12 eV, or −17 for Ga 4s and Ga 4p. A shell may have gaps between its marks, so its centre is a mean and needn't be a level. Weight in a distant band can pull a mark far out, and the centre too.", "Densities of states are of both spins, and are converged to about 5%, except beside narrow peaks and in dips. Those at the Fermi level are averaged over about 0.1 eV, so beside a steep edge they take in its tail.", "The rest of the states lies in shells that aren't named, such as most elements' outer s, or in no orbital, as between the atoms. Most metals' empty p shells aren't projected on, so their neighbours' counts and shares take in part of that weight.", "The empty d shell of Ca is projected on for the shares, and not for the counts.", "The d shell of Ca is wide enough to take in part of the neighbours' states, so its weight at the Fermi level can be too high."], "values": {"filled_shells": {"Pd 4d": {"electrons_per_atom": 9.3, "centre_eV": -3.51, "lower_mark_eV": -4.8, "upper_mark_eV": -2.2}, "Ga 4s": {"electrons_per_atom": 1.3, "centre_eV": -6.33, "lower_mark_eV": -8.7, "upper_mark_eV": -1.7}, "Ga 4p": {"electrons_per_atom": 2.4, "centre_eV": -2.72, "lower_mark_eV": -6.7, "upper_mark_eV": -0.4}}, "states_at_the_fermi_level_per_eV_per_atom": 0.41, "mean_states_per_eV_per_atom_in_ranges_from_the_fermi_level": {"−1.5 to 0 eV": 0.43, "−0.3 to 0 eV": 0.42, "0 to 0.3 eV": 0.4, "0 to 1.5 eV": 0.31}, "shares_at_the_fermi_level_percent": {"Ga 4p": 55, "Ca 3d": 19, "Pd 4d": 11, "Ga 4s": 7, "the rest": 7}, "states_at_the_fermi_level_per_eV_per_atom_of_its_element": {"Ca 3d": 0.31, "Pd 4d": 0.19, "Ga 4s": 0.061, "Ga 4p": 0.46}}, "structure": {"cell": {"a": 4.334, "b": 10.08, "c": 6.943}, "sites": [["Ca", "4c", 0, 0.0736, 0.25], ["Pd", "4c", 0, 0.7898, 0.25], ["Ga", "8f", 0, 0.3588, 0.0574]], "relaxed_in": "r²SCAN", "starting_structure": "a calculated one from the Alexandria database"}, "ground_state": {"method": "r²SCAN", "program": "our DFT code", "energy_above_hull_meV_per_atom": 6, "magnetic_order": "none"}, "notes_on_the_results": {"notes": ["Within 1.5 eV of the Fermi level the density of states, per eV and atom and averaged over about 0.1 eV, is highest (0.58) at −0.85 eV. It stays above half of that from −1.33 to +0.62 eV. Within 1.5 eV of the Fermi level it is lowest (0.25) at +0.85 eV."]}, "run_times": {"this_property": ["Our DFT code, r²SCAN single point with density of states, 2 runs (8 atoms, 405 k-points, 2,890-point k-mesh for the density of states): 27 to 33 s each on 16 vCPUs (AMD EPYC).", "Of these, the runs added for the analysis of the shells (methods run: r²SCAN) used 7.2 vCPU-minutes.", "Of these, the runs added for the analysis of the Fermi level (methods run: r²SCAN) used 8.8 vCPU-minutes.", "A calculation may also rest on runs that weren't added for it."]}}